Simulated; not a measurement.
{"formula": "GdAl", "space_group": "Cmcm", "property": "Bader charges", "method": {"name": "r²SCAN, with Bader's analysis of the density", "program": "our DFT code", "known_error": "In our tests on over 100 crystals, our DFT code's and VASP's mean charges of an element differed by 0.01 e in the median, and by about 0.3 e at most, in perchlorates, where our DFT code's match a calculation with all the electrons."}, "notes": ["Sites are numbered by element in the order of the structure's list, and are given only where an element's atoms differ by 0.05 e or more.", "A Bader charge is not an oxidation state: in a salt it's usually smaller, and in an alloy it also counts how the atoms share the space.", "Our own script averages the atoms' charges, and gives any maximum of the density on a bond between two like atoms of a non-metal or metalloid to those atoms.", "Electrons between the atoms, as in an electride, count as an atom's unless the density has a maximum there.", "The remaining notes are on the crystal's structure and ground state.", "r²SCAN can choose the wrong magnetic order in a metal."], "structure": {"cell": {"a": 9.095, "b": 7.504, "c": 5.607}, "sites": [["Gd", "8g", 0.1833, 0.3473, 0.25], ["Al", "4a", 0, 0, 0], ["Al", "4c", 0, 0.6945, 0.25]], "relaxed_in": "r²SCAN", "starting_structure": "a calculated one from the Materials Project"}, "values": {"mean_charges_e": {"Gd": 1.08, "Al": -1.08}, "charges_of_unlike_sites_e": {"Al1": -0.95, "Al2": -1.21}, "mean_basin_volumes_Å3": {"Gd": 21.5, "Al": 26.3}}, "ground_state": {"method": "r²SCAN", "program": "our DFT code", "energy_above_hull_meV_per_atom": 30, "magnetic_order": "antiferromagnetic"}, "notes_on_the_results": {"notes": ["The remaining notes are on the crystal's structure and ground state.", "Another structure of this formula, in space group Cmcm too but with its atoms arranged differently, lies 8 meV per atom below the crystal."]}, "run_times": {"this_property": ["Our DFT code, r²SCAN single point with Bader charges (16 atoms, 240 k-points, spin-polarised): 44 s on 16 vCPUs (AMD EPYC)."]}}